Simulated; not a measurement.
{"formula": "Ag2Co3F8", "space_group": "C2/m", "property": "magnetic ordering temperature, exchange couplings and magnons", "method": {"name": "r²SCAN+U (U = 2.3 eV on Co) fit to collinear orders' energies, with a classical Monte Carlo", "program": "The DFT code and UppASD 6.0.2", "known_error": "On oxides and fluorides with a U it was mostly too low, and came within a quarter of the measured ordering temperature for 7 of 9 in our first test but only 1 of 11 in a second, where it gave 0.1 to 2 times the measured one, and it was far too high for a ferromagnetic iodide."}, "notes": ["These values belong to the calculated collinear order, which may well not be the real one, and another order would have others.", "The couplings are from the energies of collinear orders, with the relaxed crystal held. 26 runs were made, in cells of up to 26 atoms. The k-meshes have 30 to 50 points.", "The model leaves out anisotropy, which can hold a collinear order against a small gain.", "The Curie–Weiss temperature is much rougher than an ordering temperature, and can have the wrong sign where couplings compete.", "A coupling's neighbours are the number of such pairs that an atom of its first site has, on average.", "With the same couplings, quantum spins S would have mean-field and Curie–Weiss temperatures (S + 1)/S times as large as these classical ones.", "With a U the couplings and magnons may still be too strong. Classical spins order too low, which can hide that in the temperature.", "An element's sites are numbered as they come in the structure.", "The remaining notes are on the crystal's structure and ground state.", "In our tests on five chlorides and bromides, the gap in r²SCAN with a U was up to 1.5 eV too narrow. We have tested no fluoride, whose gap may be several eV too narrow.", "r²SCAN+U can choose the wrong magnetic order, or give one to a crystal that really has none."], "caution": "Some of these results are doubtful; see the notes after them.", "values": {"curie_temperature_K": null, "mean_field_temperature_K": null, "curie_weiss_temperature_K": 9.7, "model_keeps_the_order": false, "magnon_bandwidth_meV": null, "mean_spins_with_what_they_induce_μB": {"Co1": 3.0, "Co2": 3.0}, "chief_couplings": [{"pair": "Co2–Co2", "distance_Å": 3.08, "neighbours": 1, "J_meV": 1.78}, {"pair": "Co2–Co2", "distance_Å": 3.2, "neighbours": 1, "J_meV": 0.31}, {"pair": "Co2–Co2", "distance_Å": 5.38, "neighbours": 2, "J_meV": -0.03}, {"pair": "Co2–Co2", "distance_Å": 5.4, "neighbours": 2, "J_meV": -0.06}, {"pair": "Co2–Co2", "distance_Å": 6.22, "neighbours": 2, "J_meV": -0.08}, {"pair": "Co2–Co2", "distance_Å": 6.22, "neighbours": 4, "J_meV": -0.04}, {"pair": "Co2–Co2", "distance_Å": 6.27, "neighbours": 2, "J_meV": -0.17}, {"pair": "Co2–Co2", "distance_Å": 6.27, "neighbours": 2, "J_meV": -0.08}, {"pair": "Co2–Co2", "distance_Å": 7.37, "neighbours": 2, "J_meV": -0.04}, {"pair": "Co1–Co2", "distance_Å": 3.14, "neighbours": 4, "J_meV": 0.76}, {"pair": "Co1–Co2", "distance_Å": 5.4, "neighbours": 4, "J_meV": -0.02}, {"pair": "Co1–Co2", "distance_Å": 6.36, "neighbours": 4, "J_meV": -0.02}, {"pair": "Co1–Co1", "distance_Å": 6.27, "neighbours": 2, "J_meV": -0.08}]}, "structure": {"cell": {"a": 10.75, "b": 6.272, "c": 5.4, "beta": 93.64}, "sites": [["Ag", "4i", 0.2811, 0, 0.9797], ["Co", "2a", 0, 0, 0], ["Co", "4h", 0, 0.2548, 0.5], ["F", "4i", 0.0975, 0, 0.6758], ["F", "4i", 0.3969, 0, 0.3561], ["F", "8j", 0.0978, 0.226, 0.1914]], "relaxed_in": "r²SCAN+U (U = 2.3 eV on Co)", "starting_structure": "a calculated one from the Alexandria database"}, "ground_state": {"method": "r²SCAN+U", "program": "dft", "energy_above_hull_meV_per_atom": 62, "magnetic_order": "ferromagnetic", "kind_of_order_is_decided_in_this_method": false}, "notes_on_the_results": {"notes": ["They are fitted to E = −Σ J e·e over pairs of unit vectors, so a positive J favours parallel spins. There are 16 couplings, out to 7.4 Å, which take in those of longer bonds. Of the couplings, 3 are too small to tell from none, and taken as none. The fit misses the energies by 0.01 meV per spin, where those energies span 3.1 meV per spin. One of the orders lies 0.27 meV per spin below the calculated order.", "All of one atom's couplings add up to: Co1 +2.69, Co2 +2.42 meV.", "Cooled in UppASD, the model ends in another collinear order, 0.27 meV per spin below this order. That gain is 17.7% of the cooled state's energy. In that state the Co2–Co2 pairs at 6.22 Å that are parallel in this order have a mean cosine of −0.33, and the Co1–Co2 pairs at 6.36 Å that are parallel in this order have a mean cosine of −1.00.", "In a classical Monte Carlo (UppASD) the cooled state orders at 5.4 K, against 12 K in mean field. Since that state isn't the collinear order that was calculated, neither of its temperatures is given as a value.", "The remaining notes are on the crystal's structure and ground state.", "The magnetic order is undecided, since the lowest states are too close to rank with confidence.", "The gap depends on the order: in r²SCAN+U and on the same k-points, another state, with opposed spins and no net moment, has a gap that is 0.08 eV wider."]}, "run_times": {"this_property": ["r²SCAN+U single point, 23 runs (26 atoms, spin-polarised): from 10 s (30 k-points) to 35 s (36 k-points) on 16 vCPUs (AMD EPYC), summing to 7.5 min.", "r²SCAN+U single point, 3 runs (13 atoms, 50 k-points, spin-polarised): 16 to 26 s each on 4 vCPUs (AMD EPYC), summing to 59 s.", "UppASD, classical Heisenberg Monte Carlo temperature scan with the model's ground state (3 spins and 31 couplings per cell, supercells of some thousands of spins): 27 s on 16 vCPUs (AMD EPYC).", "Together these used 2.2 vCPU-hours."]}}